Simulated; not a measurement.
{"formula": "FrK2Sc(PO4)2", "space_group": "P-3m1", "property": "band gap", "method": {"name": "HSE06, without phonons or spin–orbit coupling, but for the values that name the coupling", "program": "dft"}, "notes": ["The change that spin–orbit coupling makes to the gap is from HSE06 made self-consistent with it.", "The remaining notes are on the crystal's structure and ground state.", "Nearly all the compounds of Fr from which the hull is built are copies of like elements' compounds, so a missing competing phase is likelier than usual."], "structure": {"cell": {"a": 5.515, "c": 7.974}, "sites": [["Fr", "1a", 0, 0, 0], ["K", "2d", "1/3", "2/3", 0.2548], ["Sc", "1b", 0, 0, 0.5], ["P", "2d", "1/3", "2/3", 0.7163], ["O", "2d", "1/3", "2/3", 0.9062], ["O", "6i", 0.1809, 0.8191, 0.6494]], "relaxed_in": "r²SCAN", "starting_structure": "a guess, made by putting other elements into another crystal's structure, with its cell estimated from like compounds, by learned potentials and a fit to DFT's volumes"}, "values": {"band_gap_eV": 6.16, "gap_type": "indirect", "valence_top_at": "A", "conduction_bottom_at": "Γ", "least_direct_gap_eV": 6.28, "least_direct_gap_at": "A", "band_gap_with_spin_orbit_eV": 6.13, "least_direct_gap_with_spin_orbit_eV": 6.25}, "ground_state": {"method": "r²SCAN", "program": "dft", "energy_above_hull_meV_per_atom": 0, "band_gap_eV": 4.77, "band_gap_with_spin_orbit_eV": 4.75, "magnetic_order": "none"}, "notes_on_the_results": {"on_the_method": {"known_error": "In our tests on 19 crystals other than halides to which it gave over 6 eV, HSE06 missed the measured gap, mostly an edge of absorption, by 0.65 eV on average, and was usually too narrow."}}, "run_times": {"this_property": ["HSE06 single point with band energies (14 atoms, 36 k-points, bands at 3 k-points): 32 s on 16 vCPUs (Intel Xeon).", "HSE06 single point (14 atoms, 18 k-points): 9 s on 16 vCPUs (Intel Xeon).", "HSE06+SOC single point (14 atoms, 18 k-points): 82 s on 32 vCPUs (Intel Xeon).", "Together these used 55 vCPU-minutes."]}}